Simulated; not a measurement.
{"formula": "Sr2MnNbO6", "space_group": "I4/m", "property": "relaxed structure and formation energy", "method": {"name": "r²SCAN+U (U = 1.7 eV on Mn)", "program": "dft", "known_error": "On oxides and halides with a U in our tests, it missed measured formation enthalpies by 0.03 eV per atom and volumes by 1% on average. Its competing phases and elements may have used any of our builds. Put on one zero, their energies agreed within 0.13 meV per atom in nine of ten, but about one magnetic run in fifty ended in another state."}, "notes": ["A learned potential took the relaxation's first steps, and DFT finished it. No distortion of lower symmetry was looked for, except any that an order of spins or orbitals brings, so the crystal may be unstable against one.", "The hull is built from a list of measured and predicted phases of these elements, in the same method. Most of those were relaxed by a learned potential and then loosely by DFT, which in a few left the potential's cell as it was.", "The energies of the metals with a U, and of O₂, F₂ and Cl₂, each have a shift that is fitted to measured formation enthalpies.", "A label such as O1 counts that element's sites, in the structure's order.", "The formation energy is relative to fcc Sr (ferromagnetic in r²SCAN, unlike the real metal; the moments lower that metal by about 8 meV per Sr atom), Mn's fitted energy, bcc Nb and O₂'s fitted energy.", "Its gap is called direct or indirect in the zone of the magnetic cell, which is 4 times as large as the crystal's primitive cell and folds its bands.", "In our tests on oxides, the gap in r²SCAN with a U missed measured ones by 0.5 eV on average, and was about as often too wide as too narrow.", "r²SCAN+U can choose the wrong magnetic order, or give one to a crystal that really has none."], "caution": "Some of these results are doubtful; see the notes after them.", "values": {"formation_energy_eV_per_atom": -3.022, "energy_above_hull_meV_per_atom": 0, "band_gap_eV": 1.19, "gap_is_direct": false, "least_direct_gap_eV": 1.43, "density_g_per_cm3": 5.57, "volume_Å3_per_atom": 12.5, "magnetic_order": "antiferromagnetic", "kind_of_order_is_decided_in_this_method": true, "net_moment_μB_per_formula_unit": 0.0, "dimensions_of_bonding": 3, "is_polar": false, "nearest_neighbours_Å": {"Mn–O": 1.92, "Nb–O": 1.97, "Sr–O": 2.65}, "neighbours": {"Sr": "12 O (4 at 2.65, 4 at 2.73 and 4 at 3.07 Å) [distorted SrO₁₂ cuboctahedron]", "Mn": "6 O (4 at 1.92 and 2 at 2.22 Å) [MnO₆ octahedron, uneven bonds]", "Nb": "6 O (2 at 1.97 and 4 at 1.99 Å) [NbO₆ octahedron]", "O1": "1 Nb at 1.97 Å, 1 Mn at 2.22 Å (Nb–O–Mn 180°) and 4 Sr at 2.73 Å", "O2": "1 Mn at 1.92 Å, 1 Nb at 1.99 Å (Mn–O–Nb 162°) and 4 Sr (2 at 2.65 and 2 at 3.07 Å)"}, "shortest_distances_of_other_pairs_Å": {"Sr–Mn": 3.44, "Sr–Nb": 3.44, "Sr–Sr": 3.86, "Mn–Nb": 3.86}, "lowest_mixture_of_other_formulas": [{"formula": "Sr5Nb4O15", "space_group": "P-3c1", "share_of_atoms": 0.6, "formation_energy_eV_per_atom": -3.308, "structure_is_from": "the Materials Project"}, {"formula": "Sr2Mn2O5", "space_group": "Pbam", "share_of_atoms": 0.3, "formation_energy_eV_per_atom": -2.611, "structure_is_from": "the Materials Project"}, {"formula": "Mn3O4", "space_group": "I4_1/amd", "share_of_atoms": 0.058, "formation_energy_eV_per_atom": -2.061}, {"formula": "SrMnO3", "space_group": "C222_1", "share_of_atoms": 0.042, "formation_energy_eV_per_atom": -2.551, "structure_is_from": "the Materials Project"}], "energy_above_that_mixture_meV_per_atom": -27}, "structure": {"cell": {"a": 5.461, "c": 8.383}, "sites": [["Sr", "4d", 0, 0.5, 0.25], ["Mn", "2a", 0, 0, 0], ["Nb", "2b", 0, 0, 0.5], ["O", "4e", 0, 0, 0.265], ["O", "8h", 0.2053, 0.2863, 0]], "relaxed_in": "r²SCAN+U (U = 1.7 eV on Mn)", "before_relaxation": {"source": "a calculated one from the Open Quantum Materials Database", "space_group": "P-1", "cell": {"a": 5.491, "b": 5.494, "c": 5.698, "alpha": 61.31, "beta": 61.31, "gamma": 89.97}, "sites": [["Sr", "2i", 0.2495, 0.7495, 0.5002], ["Mn", "1a", 0, 0, 0], ["Nb", "1e", 0.5, 0.5, 0], ["O", "2i", 0.1979, 0.2865, 0.0065], ["O", "2i", 0.2579, 0.275, 0.4754], ["O", "2i", 0.2975, 0.8066, 0.9841]]}}, "notes_on_the_results": {"notes": ["The crystal's relaxation began in space group P-1 with 10 atoms in the primitive cell, and ended within 0.03 Å of the higher symmetry of space group I4/m.", "Through its 12 O, Sr shares faces with 6 Sr, 4 Mn and 4 Nb, and corners with 12 Sr. Through its 6 O, Mn shares faces with 8 Sr, and corners with 6 Nb. Through its 6 O, Nb shares faces with 8 Sr, and corners with 6 Mn.", "Another structure of this formula, one from the Materials Project in space group P2_1/m, lies 1 meV per atom above the crystal, which counts as a tie, and has nearly the same volume.", "Occupations of the d shells' natural orbitals, out of 1 for each spin, with U = 1.7 eV on Mn: Mn, majority 0.99 × 3, 0.98, 0.43 and minority 0.25, 0.15, 0.10, 0.07 × 2.", "The electrons with a U may settle in several states, and this is the lowest that a search found in this cell.", "The search for the ground state also went on from the structure and moments of another calculation of this crystal, which had ended lower than its usual starts, and whose times aren't counted here."]}, "run_times": {"relaxation_and_ground_state": ["The learned potential PET-OMat, first guess at the structure, which DFT may not use (10 atoms): 8 s on 4 vCPUs (AMD EPYC).", "r²SCAN+U single point, 4 runs (spin-polarised): from 17 s (10 atoms, 80 k-points) to 21 s (20 atoms, 24 k-points, light settings) on 4 vCPUs (AMD EPYC), summing to 77 s.", "r²SCAN+U single point, 8 runs (spin-polarised): from 8 s (10 atoms, 180 k-points, light settings) to 20 s (10 atoms, 384 k-points) on 16 vCPUs (AMD EPYC), summing to 1.8 min.", "r²SCAN+U search for the lowest filling of the orbitals, 2 runs (spin-polarised, light settings): 9 s (20 atoms, 12 k-points) and 10 s (10 atoms, 3×3×3 k-mesh) on 4 vCPUs (AMD EPYC).", "r²SCAN+U search for the lowest filling of the orbitals (40 atoms, 9 k-points, spin-polarised, light settings): 11 s on 16 vCPUs (Intel Xeon).", "r²SCAN+U relaxation, 5 runs (spin-polarised): from 19 s (10 atoms, 392 k-points, 2 steps) to 58 s (20 atoms, 80 k-points, 9 steps) on 16 vCPUs (AMD EPYC), summing to 2.9 min.", "r²SCAN+U single point, 5 runs (40 atoms, spin-polarised): from 9 s (16 k-points, light settings) to 96 s (75 k-points) on 16 vCPUs (Intel Xeon), summing to 2.6 min.", "r²SCAN+U relaxation, 3 runs (40 atoms, spin-polarised): from 16 s (36 k-points, 3 steps) to 73 s (3×3×3 k-mesh, 4 steps) on 16 vCPUs (Intel Xeon), summing to 1.8 min.", "r²SCAN+U single point with band energies, 2 runs (40 atoms, 75 k-points, spin-polarised): 29 s (bands at 13 k-points) and 41 s (bands at 25 k-points) on 16 vCPUs (Intel Xeon).", "Together these used 2.9 vCPU-hours."]}}